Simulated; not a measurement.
{"formula": "K3CdB5O10", "space_group": "P2_1/c", "property": "the gap and the moments in a hybrid functional", "method": {"name": "a hybrid functional, starting from the crystal as relaxed in r²SCAN", "program": "dft", "settings": {"hybrid": "PBE0"}, "run_in": "PBE0", "as_run": ["The DFT code calculated the crystal as relaxed in r²SCAN, with no atom moved, in PBE0, which has 25% exact exchange at every range, with the rest of exchange and correlation from PBE."], "in_general": "Bands and any moments are made self-consistent in the hybrid from the ground state's magnetic order, with atoms held and without spin–orbit coupling. The less a crystal screens, the more exact exchange it needs. In our tests against 125 nonmagnetic solids' measured gaps, HSE06 was mostly nearer where PBE0 gave under 5 eV, which averaged 0.5 too wide. PBE0 was nearer above. Beyond 6.5 eV both fell short. The DFT code gives the levels and the moments, and our own scripts find the band edges among them."}, "notes": ["The DFT code calculated the crystal as relaxed in r²SCAN, with no atom moved, in PBE0, which has 25% exact exchange at every range, with the rest of exchange and correlation from PBE."], "structure": {"cell": {"a": 7.563, "b": 18.825, "c": 8.364, "beta": 120.75}, "sites": [["K", "4e", 0.1064, 0.0778, 0.132], ["K", "4e", 0.1334, 0.0636, 0.6959], ["K", "4e", 0.3076, 0.7471, 0.0735], ["Cd", "4e", 0.4113, 0.5891, 0.3638], ["B", "4e", 0.0251, 0.1858, 0.3461], ["B", "4e", 0.2748, 0.2178, -0.0123], ["B", "4e", 0.3558, 0.5718, 0.9839], ["B", "4e", 0.3765, 0.565, 0.7007], ["B", "4e", 0.4003, 0.1544, 0.5513], ["O", "4e", 0.07, 0.2415, 0.8836], ["O", "4e", 0.1619, 0.6667, 0.2866], ["O", "4e", 0.1802, 0.1372, 0.4466], ["O", "4e", 0.2748, 0.5462, 0.0815], ["O", "4e", 0.2811, 0.5457, 0.8017], ["O", "4e", 0.3275, 0.5279, 0.5452], ["O", "4e", 0.3057, 0.1477, 0.0033], ["O", "4e", 0.4298, 0.2319, 0.5656], ["O", "4e", 0.5024, 0.6246, 0.0487], ["O", "4e", 0.5067, 0.6226, 0.7608]], "relaxed_in": "r²SCAN", "starting_structure": "a measured one from the Crystallography Open Database"}, "values": {"band_gap_by_PBE0_in_eV": 6.43}, "notes_on_the_results": {"notes": ["Band gap (PBE0): 6.43 eV, indirect, from a point near k = (0.33, 0, −0.4) to Γ. The least direct gap is 6.49 eV, at Γ. r²SCAN's own gap is 4.50 eV, and its least direct gap is 4.56 eV. Here k is in the reciprocal axes of the conventional cell."]}, "run_times": {"this_calculation": ["PBE0 single point with band energies (76 atoms, 6 k-points, bands at 7 k-points): 99 s on 32 vCPUs (AMD EPYC)."]}}